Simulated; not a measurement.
{"title": "SiHCl(g) → SiHCl*, at two neighbouring atoms of a step's edge (bare C and bare C) on otherwise H-covered 4H-SiC(0001) with bilayer steps", "sort": "addition to dangling bonds", "process": "epitaxy on 4H-SiC from the vapour, or its doping, pretreatment or contamination", "equation": "SiHCl(g) → SiHCl*", "surface": "H-covered 4H-SiC(0001) with bilayer steps: the face that ends in Si, with a strip of the top bilayer, four zigzag chains wide, that runs along ⟨11-20⟩ and repeats every eight. The slab is two atomic layers thinner between the strips. The site is at the edge that ends in atoms with one dangling bond each. At the other edge, a top atom of Si is bonded to the lower terrace, and one of C bears two H. The terraces are far narrower than an off-axis wafer's, and only one of the polytype's two sorts of bilayer is on top. Each dangling bond bears H, except at the reacting site. The site is two neighbouring atoms of a step's edge (C and C), which are bare. What it costs to uncover a site isn't counted. In the equation, * marks a group on the surface.", "molecules": ["chlorosilylene"], "series": [{"series": "addition to dangling bonds, as the face changes (reaction: SiHCl(g) → SiHCl*; crystal: 4H-SiC; cover of the other sites: H)", "what_changes": "the face", "here": "(0001) with bilayer steps, at two neighbouring atoms of a step's edge (bare C and bare C)"}, {"series": "addition to dangling bonds, as the reaction changes (crystal: 4H-SiC; face: (0001) with bilayer steps; cover of the other sites: H; at two neighbouring atoms of a step's edge (bare C and bare C))", "what_changes": "the reaction", "here": "SiHCl(g) → SiHCl*"}, {"series": "addition to dangling bonds, as the site changes (reaction: SiHCl(g) → SiHCl*; crystal: 4H-SiC; face: (0001) with bilayer steps; cover of the other sites: H)", "what_changes": "the site", "here": "at two neighbouring atoms of a step's edge (bare C and bare C)"}], "method": {"slab": "The slab has 6 atomic layers, and was built at the bulk's r²SCAN+rVV10 lattice constants. Its lowest two layers are held, as is the underside's ending of H. The top's reconstruction and cover were chosen, and weren't tested against others. For this record DFT relaxed all but the 96 held atoms of the slab's 222 (Si₈₀C₈₀H₆₂), in a periodic cell of 12.30 by 21.30 Å at 90° (2.62 nm²) that is 20 Å high.", "dft": "Plane-wave PAW DFT in our DFT code, with a cutoff of 510 eV (around which the plane waves fade out), the single k-point (0.25, 0.25), Gaussian smearing of 0.02 eV and a dipole correction. Each gas is one molecule in a box, at the same cutoff. Structures were converged on r²SCAN+rVV10's own forces, to 0.03 eV/Å unless a doubt says otherwise, by our optimiser, in which a learned potential only chooses the next point. Each energy is then a single point with a search for lower electronic states, magnetic ones included. The values in HSE06-D3(BJ), rev-vdW-DF2, RPBE and ωB97M-V are such single points on r²SCAN+rVV10's structures, and not those methods' own minima or saddles. RPBE has no dispersion term, so can put a state that dispersion binds, as it does a large adsorbed molecule, far too high.", "search": "Paths were searched with the potential PET-MAD (PET-MAD-S 1.6, learned from r²SCAN without spin), with D3(BJ) added. From 1 choice of reacting atoms it relaxed 97 poses with the bonds half made, tried to climb from 3 of them to saddles, and drove the bonds from 10 other starts, and found 9 paths, repeats included. 3 of the lowest paths were then tried in DFT. The record gives one that runs downhill from the gas if there is one, and otherwise the lowest, preferring those without side reactions. Each saddle has a negative curvature in DFT, and was followed down on both sides. A lower path, or another reaction altogether, may exist. Any barrier between the gas and the path's start wasn't searched for in DFT.", "zero_point_terms": "They are harmonic, from the vibrations of 14 atoms at and around the reacting bonds, with all the others held. Each is for r²SCAN+rVV10's own states, and needn't suit a method whose value is between others."}, "known_errors": ["This sort of step missed our check against measurements. Against the measured activation energy of acetylene's sticking on Si(001), with zero-point terms added and the lowest of our mechanisms, r²SCAN+rVV10 was 0.50 eV too low (311% of its size). On the same structures the error was 0.48 eV (302%) in HSE06-D3(BJ), 0.41 eV (255%) in rev-vdW-DF2, 0.01 eV (6%) in RPBE. An apparent activation energy of sticking is only a rough measure of the saddle's energy from the gas.", "In 94 random steps of this kind, a second search with two to four times the tries found a path more than 0.1 eV lower, or one with no barrier, in 6, where barriers averaged 1.0 eV. Six slower ones hadn't ended, and neither search can find a mechanism that wasn't among its routes.", "On our structures, mostly of non-metals, VASP's single points repeated 133 of r²SCAN+rVV10's barriers to 0.008 eV on average (1% of their mean size), and 159 reaction energies to 0.012 eV (1%). A finer k-mesh moved such values by under 0.01 eV on average (under 1%), and by 0.17 eV at most.", "Energies are electronic ones, extrapolated to no smearing, with no zero-point, thermal or entropy terms and no spin–orbit coupling. They hold for this slab and coverage, and the slab's size wasn't varied for this case."], "doubts": ["Some of these results are doubtful; see the notes after them."], "reacting_bonds": {"site_and_mechanism": "the Si atom bridges the two sites", "bonds_to_form": ["Si223–C30", "Si223–C31"]}, "outcome": "One saddle was found on the path.", "values": [{"quantity": "barrier", "definition": "The energy of the saddle less that of the path's start.", "eV": {"r²SCAN+rVV10": 0.07, "HSE06-D3(BJ)": 0.04, "rev-vdW-DF2": 0.04, "RPBE": 0.03, "ωB97M-V": 0.09}, "agreement": "The slab's 4 methods with dispersion span 0.05 eV.", "zero_point_term_to_add_eV": {"r²SCAN+rVV10": -0.01}}, {"quantity": "saddle's energy from the gas", "definition": "The energy of the saddle less that of the reactants apart. It's negative where the saddle lies below the gas's level.", "eV": {"r²SCAN+rVV10": -3.25, "HSE06-D3(BJ)": -3.58, "rev-vdW-DF2": -3.22, "RPBE": -2.46, "ωB97M-V": -3.33}, "agreement": "The slab's 4 methods with dispersion agree on the sign, and span 0.36 eV, or 11% of r²SCAN+rVV10's value. RPBE, without dispersion, has the same sign as r²SCAN+rVV10.", "zero_point_term_to_add_eV": {"r²SCAN+rVV10": 0.09}}, {"quantity": "reverse barrier", "definition": "The energy of the saddle less that of the path's end.", "eV": {"r²SCAN+rVV10": 0.27, "HSE06-D3(BJ)": 0.31, "rev-vdW-DF2": 0.28, "RPBE": 0.36, "ωB97M-V": 0.37}, "agreement": "The slab's 4 methods with dispersion span 0.10 eV, or 37% of r²SCAN+rVV10's value.", "zero_point_term_to_add_eV": {"r²SCAN+rVV10": -0.04}}, {"quantity": "adsorption energy, with a bond of the step's already formed", "definition": "The energy of the path's start less that of the reactants apart. In that state C30–Si223 formed already, so the step has begun. Only places near the reacting sites were searched.", "eV": {"r²SCAN+rVV10": -3.32, "HSE06-D3(BJ)": -3.62, "rev-vdW-DF2": -3.26, "RPBE": -2.49, "ωB97M-V": -3.42}, "agreement": "The slab's 4 methods with dispersion agree on the sign, and span 0.36 eV, or 11% of r²SCAN+rVV10's value. RPBE, without dispersion, has the same sign as r²SCAN+rVV10.", "zero_point_term_to_add_eV": {"r²SCAN+rVV10": 0.11}}, {"quantity": "reaction energy", "definition": "The energy of the path's end less that of the reactants apart. It's negative where the step releases energy. The product is the minimum in which this path ends, and may not be the lowest.", "eV": {"r²SCAN+rVV10": -3.52, "HSE06-D3(BJ)": -3.89, "rev-vdW-DF2": -3.5, "RPBE": -2.82, "ωB97M-V": -3.7}, "agreement": "The slab's 4 methods with dispersion agree on the sign, and span 0.39 eV, or 11% of r²SCAN+rVV10's value. RPBE, without dispersion, has the same sign as r²SCAN+rVV10.", "zero_point_term_to_add_eV": {"r²SCAN+rVV10": 0.13}}], "rate_constants": {"about": "log₁₀ of rates in s⁻¹ over one saddle at one site, by harmonic transition-state theory. Each takes its method's energies, and r²SCAN+rVV10's quantum vibrations of the atoms that the zero-point terms cover, with those under 50 cm⁻¹ raised to that. The spread is that of the methods with dispersion. It isn't the whole error, since tunnelling, other paths, anharmonic motion and the other atoms' entropy are left out. None is given where a barrier is too low for the theory, or from a molecule that the method binds by under 3kT. They haven't been checked against measurements, and aren't rates of growth or etching.", "tables": [{"of": "From the path's start over the saddle. The molecule can desorb instead, so this doesn't rank gases by how readily they react.", "rates": [{"celsius": 1100, "log10_per_second": {"r²SCAN+rVV10": 12.2, "HSE06-D3(BJ)": null, "rev-vdW-DF2": null, "RPBE": null, "ωB97M-V": 12.1}}, {"celsius": 1350, "log10_per_second": {"r²SCAN+rVV10": 12.2, "HSE06-D3(BJ)": null, "rev-vdW-DF2": null, "RPBE": null, "ωB97M-V": 12.2}}, {"celsius": 1600, "log10_per_second": {"r²SCAN+rVV10": 12.3, "HSE06-D3(BJ)": null, "rev-vdW-DF2": null, "RPBE": null, "ωB97M-V": 12.2}}]}, {"of": "Backwards from the path's end over the saddle.", "rates": [{"celsius": 1100, "log10_per_second": {"r²SCAN+rVV10": 11.5, "HSE06-D3(BJ)": 11.3, "rev-vdW-DF2": 11.4, "RPBE": 11.2, "ωB97M-V": 11.1}, "spread_in_decades": 0.4}, {"celsius": 1350, "log10_per_second": {"r²SCAN+rVV10": 11.6, "HSE06-D3(BJ)": 11.5, "rev-vdW-DF2": 11.6, "RPBE": 11.3, "ωB97M-V": 11.3}, "spread_in_decades": 0.3}, {"celsius": 1600, "log10_per_second": {"r²SCAN+rVV10": 11.7, "HSE06-D3(BJ)": 11.6, "rev-vdW-DF2": 11.7, "RPBE": 11.5, "ωB97M-V": 11.5}, "spread_in_decades": 0.2}]}]}, "states": {"about": "All of these are r²SCAN+rVV10's, unless a key names another method. An atom's number is its place in the cell, and a bonded neighbour is any atom within about 1.3 times the sum of the covalent radii, which at a saddle can be a mere contact. Energies count from the surface before the step, with any arriving gas far away. An imaginary wavenumber is from DFT's curvature along a direction that the optimiser's model gave, so its size is a lower limit. Stiff vibrations are the harmonic ones above 1300 cm⁻¹, of the atoms around the reacting bonds alone. Bader's charges are left out where their basins were doubtful, and on a slab with covalent bonds between like atoms, where their signs can mislead. Löwdin's are on another scale, and are too positive by the electrons that their orbitals miss, as their mean shows. Atoms' moments are Hirshfeld's. A slab's gap and edges are those of the whole thin slab at its k-points, surface states and underside included, so they aren't the material's own. Those points omit Γ, so they can overstate even the slab's gap, and serve only to compare states. Where a molecule has no bound empty level, its LUMO is a state of its box. The dipole is the whole cell's, and is positive where its positive end is on top.", "in_order": [{"state": "the surface before the step", "is": "a minimum", "stiff_vibrations_per_cm": [2136, 2179, 2180, 2191], "bonded_neighbours_Å": {"C30": "Si15 1.84, Si14 1.85, Si46 1.85", "C31": "Si15 1.84, Si16 1.85, Si47 1.85"}, "loewdin_charges_e": {"C30": -0.78, "C31": -0.78, "mean of all atoms": 0.04}, "moments_muB": {"cell": 2.0, "C31": 0.61, "C30": 0.61, "Si15": 0.11}, "gap_eV": {"r²SCAN+rVV10": 1.62, "HSE06-D3(BJ)": 2.3}, "band_edges_from_the_vacuum_eV": {"r²SCAN+rVV10": {"highest_filled": -5.94, "lowest_empty": -4.33}, "HSE06-D3(BJ)": {"highest_filled": -6.32, "lowest_empty": -4.02}}, "dipole_e_Å": -2.42}, {"state": "the arriving gas", "is": "a molecule of SiHCl", "stiff_vibrations_per_cm": [2000], "bonded_neighbours_Å": {"Si223": "H225 1.53, Cl224 2.08"}, "loewdin_charges_e": {"Si223": 0.46, "mean of all atoms": 0.06}, "homo_lumo_gap_eV": {"r²SCAN+rVV10": 2.43, "HSE06-D3(BJ)": 3.25}}, {"state": "the path's start", "is": "a minimum", "energy_eV": -3.32, "lengths_Å": {"Si223–C30": 1.84, "Si223–C31": 3.09}, "stiff_vibrations_per_cm": [1509, 2132, 2152, 2189, 2310], "bonded_neighbours_Å": {"C30": "Si223 1.84, Si46 1.90, Si14 1.91, Si15 1.94", "C31": "Si47 1.79, Si15 1.80, Si16 1.82", "Si223": "H225 1.47, H213 1.66, C30 1.84, Cl224 2.06"}, "loewdin_charges_e": {"C30": -1.0, "C31": -1.1, "Si223": 0.99, "mean of all atoms": 0.04}, "gap_eV": {"r²SCAN+rVV10": 1.44, "HSE06-D3(BJ)": 2.08}, "dipole_e_Å": -2.59, "other_bonds_since_the_reactants": "H213–Si223 formed"}, {"state": "the saddle", "is": "a saddle", "energy_eV": -3.25, "lengths_Å": {"Si223–C30": 1.86, "Si223–C31": 2.72}, "imaginary_wavenumber_per_cm": 69, "stiff_vibrations_per_cm": [1517, 2141, 2160, 2188, 2281], "bonded_neighbours_Å": {"C30": "Si223 1.86, Si46 1.91, Si14 1.91, Si15 1.92", "C31": "Si15 1.81, Si47 1.81, Si16 1.85", "Si223": "H225 1.47, H213 1.70, C30 1.86, Cl224 2.09"}, "loewdin_charges_e": {"C30": -0.99, "C31": -1.06, "Si223": 0.97, "mean of all atoms": 0.04}, "gap_eV": {"r²SCAN+rVV10": 1.99, "HSE06-D3(BJ)": 2.6}, "dipole_e_Å": -2.62, "other_bonds_since_the_reactants": "H213–Si223 formed"}, {"state": "the path's end", "is": "a minimum", "energy_eV": -3.52, "lengths_Å": {"Si223–C30": 1.97, "Si223–C31": 2.01}, "stiff_vibrations_per_cm": [2181, 2182, 2188, 2229, 2286], "bonded_neighbours_Å": {"C30": "Si15 1.91, Si14 1.91, Si46 1.92, Si223 1.97", "C31": "Si15 1.90, Si16 1.92, Si47 1.92, Si223 2.01", "Si223": "H225 1.48, C30 1.97, C31 2.01, Cl224 2.10, Si15 2.37"}, "loewdin_charges_e": {"C30": -0.96, "C31": -0.95, "Si223": 0.91, "mean of all atoms": 0.04}, "gap_eV": {"r²SCAN+rVV10": 3.32, "HSE06-D3(BJ)": 3.94}, "dipole_e_Å": -2.55, "other_bonds_since_the_reactants": "Si15–Si223 formed"}]}, "structures": {"about": "Positions in Å of the reacting groups and the atoms that hold them, with the vacuum along +z. The slab is periodic in its plane, so two bonded atoms may be printed a cell apart. The minima and saddles are r²SCAN+rVV10's.", "the path's start": "Si14 3.11 8.83 12.77; Si15 6.26 8.75 12.71; Si16 9.18 8.84 12.73; C30 4.68 9.73 12.15; C31 7.69 9.66 12.09; Si46 4.62 9.75 10.25; Si47 7.71 9.73 10.30; H213 5.79 12.30 11.79; Si223 5.21 11.28 12.97; Cl224 3.79 12.31 14.05; H225 6.38 11.32 13.84", "the saddle": "Si14 3.12 8.85 12.77; Si15 6.23 8.68 12.70; Si16 9.16 8.86 12.74; C30 4.71 9.72 12.16; C31 7.63 9.67 12.10; Si46 4.63 9.75 10.25; Si47 7.69 9.73 10.29; H213 6.12 12.23 11.75; Si223 5.54 11.19 12.96; Cl224 4.30 12.67 13.75; H225 6.39 11.03 14.14", "the path's end": "Si14 3.14 8.87 12.79; Si15 6.15 8.49 12.72; Si16 9.15 8.88 12.79; C30 4.76 9.70 12.20; C31 7.52 9.71 12.20; Si46 4.65 9.75 10.29; Si47 7.65 9.76 10.29; H213 6.20 12.36 11.59; Si223 6.11 10.84 13.09; Cl224 5.90 12.80 13.80; H225 6.17 10.29 14.46"}, "notes_on_the_results": {"doubts": ["The total spin changes between the reactants apart and the path's start. The crossing between the spin states wasn't calculated, and may lie higher or slow the step."]}, "run_times": ["relaxations with the learned potential PET-MAD and D3(BJ) (222 atoms): 36 s on 8 vCPUs (Intel Xeon).", "r²SCAN+rVV10 relaxation in our DFT code, with the learned potential PET-MAD choosing the steps, 3 runs (222 atoms): 98 to 353 s each on 16 vCPUs (AMD EPYC).", "r²SCAN+rVV10 single point in our DFT code, with a search for lower electronic states, 6 runs (222 to 225 atoms): 229 to 488 s each on 16 vCPUs (AMD EPYC, Intel Xeon).", "search for the step's paths with the learned potential PET-MAD and D3(BJ) (225 atoms): 2,203 s on 16 vCPUs (AMD EPYC).", "r²SCAN+rVV10 relaxation of a molecule in our DFT code, with the learned potential PET-MAD choosing the steps (3 atoms): 22 s on 8 vCPUs (Intel Xeon).", "r²SCAN+rVV10 single point of a molecule in our DFT code, with a search for lower electronic states (3 atoms): 26 s on 8 vCPUs (AMD EPYC).", "r²SCAN+rVV10 search for saddles and their ends in our DFT code, with the learned potential PET-MAD choosing the steps (225 atoms): 1,869 s on 16 vCPUs (AMD EPYC).", "rev-vdW-DF2 single point of a molecule in our DFT code, with a search for lower electronic states (3 atoms): 26 s on 8 vCPUs (AMD EPYC).", "RPBE single point of a molecule in our DFT code, with a search for lower electronic states (3 atoms): 14 s on 8 vCPUs (AMD EPYC).", "HSE06-D3(BJ) single point of a molecule in our DFT code, with a search for lower electronic states (3 atoms): 21 s on 8 vCPUs (AMD EPYC).", "ωB97M-V single point of a molecule in our DFT code, with a search for lower electronic states (3 atoms): 48 s on 8 vCPUs (AMD EPYC).", "rev-vdW-DF2 single point in our DFT code, with a search for lower electronic states (222 atoms): 246 s on 16 vCPUs (AMD EPYC).", "RPBE single point in our DFT code, with a search for lower electronic states (222 atoms): 163 s on 16 vCPUs (AMD EPYC).", "HSE06-D3(BJ) single point in our DFT code, with a search for lower electronic states (222 atoms): 24 s on one H200.", "ωB97M-V single point in our DFT code, with a search for lower electronic states (222 atoms): 83 s on one H200.", "rev-vdW-DF2 single points on 3 structures in our DFT code, with a search for lower electronic states (225 atoms): 289 s on 16 vCPUs (AMD EPYC).", "RPBE single points on 3 structures in our DFT code, with a search for lower electronic states (225 atoms): 265 s on 16 vCPUs (AMD EPYC).", "HSE06-D3(BJ) single points on 3 structures in our DFT code, with a search for lower electronic states (225 atoms): 72 s on one H200.", "ωB97M-V single points on 3 structures in our DFT code, with a search for lower electronic states (225 atoms): 209 s on one H200.", "r²SCAN+rVV10 force constants by finite differences in our DFT code, 4 runs (222 to 225 atoms): 1,784 to 4,067 s each on 16 vCPUs (Intel Xeon).", "r²SCAN+rVV10 force constants by finite differences in our DFT code (3 atoms): 46 s on 8 vCPUs (AMD EPYC)."]}